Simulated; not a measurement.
{"formula": "Nb6C5", "space_group": "P3_112", "property": "electric field gradients and quadrupole couplings", "method": {"name": "r²SCAN", "program": "dft", "known_error": "In our tests on 74 crystals, 83 quadrupole couplings of various elements lay typically 10% from the measured ones, and within 25% four times in five, though small ones can be far off."}, "notes": ["The gradients are for atoms at rest. Vzz is the tensor's principal value of largest size. A coupling is the size of eQVzz/h, for the isotope's tabulated quadrupole moment Q (Stone, IAEA, INDC(NDS)-0833, 2021). A site's number counts its element's sites in the structure's order."], "structure": {"cell": {"a": 5.489, "c": 15.475}, "sites": [["Nb", "6c", 0.0914, 0.2033, 0.9178], ["Nb", "6c", 0.0905, 0.5364, 0.2554], ["Nb", "6c", 0.4429, 0.2003, 0.7493], ["C", "3a", 0.1104, 0.8896, "1/3"], ["C", "3a", 0.4434, 0.5566, "1/3"], ["C", "3a", 0.7773, 0.2227, "1/3"], ["C", "3b", 0.1135, 0.8865, "5/6"], ["C", "3b", 0.7784, 0.2216, "5/6"]], "relaxed_in": "r²SCAN", "starting_structure": "a guess, made by putting other elements into another crystal's structure, and relaxing or resizing it with learned potentials"}, "values": {"sites": {"Nb1": {"Vzz_1e21_V_per_m2": 6.18, "asymmetry": 0.14, "Vzz_axis": "towards a neighbouring C", "isotope": "93Nb", "quadrupole_coupling_size_MHz": 47.8, "highest_NQR_line_MHz": 7.95}, "Nb2": {"Vzz_1e21_V_per_m2": 5.24, "asymmetry": 0.4, "Vzz_axis": "towards a neighbouring C", "isotope": "93Nb", "quadrupole_coupling_size_MHz": 40.6, "highest_NQR_line_MHz": 6.67}, "Nb3": {"Vzz_1e21_V_per_m2": 6.17, "asymmetry": 0.17, "Vzz_axis": "towards a neighbouring C", "isotope": "93Nb", "quadrupole_coupling_size_MHz": 47.7, "highest_NQR_line_MHz": 7.93}, "C1": {"Vzz_1e21_V_per_m2": 0.4, "asymmetry": 0.1}, "C2": {"Vzz_1e21_V_per_m2": 0.34, "asymmetry": 0.09}, "C3": {"Vzz_1e21_V_per_m2": -0.84, "asymmetry": 0.33}, "C4": {"Vzz_1e21_V_per_m2": -0.37, "asymmetry": 0.1}, "C5": {"Vzz_1e21_V_per_m2": 0.38, "asymmetry": 0.44}}}, "ground_state": {"method": "r²SCAN", "program": "dft", "energy_above_hull_meV_per_atom": 0, "magnetic_order": "none"}, "notes_on_the_results": {"notes": ["By Löwdin's projections, Nb1's d orbitals hold 4.03 electrons, and dxy + dx²−y² − (dxz + dyz)/2 − dz² is −0.06, with z along the axis of Vzz; Nb2's d orbitals hold 4.01 electrons, and dxy + dx²−y² − (dxz + dyz)/2 − dz² is −0.09, with z along the axis of Vzz; Nb3's d orbitals hold 4.03 electrons, and dxy + dx²−y² − (dxz + dyz)/2 − dz² is −0.06, with z along the axis of Vzz. These counts move charge from anions to cations, so they compare only between sites with like neighbours, and to about 0.03 electron. A positive imbalance makes Vzz more positive, but uneven p orbitals, which aren't counted, often outweigh it.", "At C1, C2, C3, C4 and C5, a coarser mesh of k-points may change the gradient by up to a quarter, or by 0.04 × 10²¹ V/m² where it is small."]}, "run_times": {"this_property": ["r²SCAN single point with electric field gradients, 2 runs (33 atoms): 16 s (147 k-points) and 29 s (324 k-points) on 16 vCPUs (AMD EPYC).", "r²SCAN single point (33 atoms, 294 k-points): 41 s on 16 vCPUs (AMD EPYC).", "Together these used 23 vCPU-minutes."]}}